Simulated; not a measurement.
{"fragment": "SiH4", "formula": "SiH4", "covered_by": "F*, 18 in the cell, or 14.5 a nm²", "face": "tetragonal MoSi₂(112)", "about": "Part of a network of reactions for the thermal atomic layer deposition of MoSi2 on itself. The slab was cut from the crystal at rev-vdW-DF2's lattice (a = 3.215, c = 7.867 Å), and is 8.3 Å thick, with its lowest 57% of atoms held and Si outermost. In rev-vdW-DF2 it had the lowest surface energy of 19 endings of 9 low-index faces that aren't polar, each in its smallest cell, at chemical potentials midway between those of the film's equilibria with its two neighbouring solids. In rev-vdW-DF2's tests of this slab with Cl, CO and an adatom, a finer k-mesh than the energies' moved an energy of adsorption by up to 0.02 eV (1.8%), a wider cell (where the site was the same) by 0.03 eV (2.3%), and more held layers by 0.09 eV (7.4%), where the percentages are of those energies' mean size. Its outer atoms shift off their symmetric places, in patterns that lie within 0.02 eV a cell of one another. The film is taken to be this form of the crystal, though it may grow in another, or be amorphous.", "method": "Plane-wave PAW DFT in our DFT code. rev-vdW-DF2 made the structures and vibrations, from starts that learned potentials proposed, and r²SCAN+rVV10, optB88-vdW and RPBE are single points on those structures. optB88-vdW is close kin to rev-vdW-DF2, so their agreement shows little. RPBE has no dispersion, so it binds large fragments too weakly, to the slab and to each other. A star marks what is adsorbed. Energies are electronic, with no zero-point energy unless they say so. PET-MAD ran with D3 dispersion. The slab is Mo24Si60, with its lowest 48 atoms held, in a cell of 1.24 nm² by 27.5 Å, with a dipole correction. Its k-mesh is 2×2 shifted for structures and 3×3 for energies, which are extrapolated from a Gaussian smearing of 0.2 eV. Each energy had a search for lower electronic states. rev-vdW-DF2's also tested for a magnet, and the other methods have spin only where it found one. In a bond or a structure the slab's atoms are marked (s) and the layer's (l), and z is from the slab's highest atom under the layer alone. Atoms count as bonded within 1.22 times the sum of their covalent radii plus 0.1 Å, and hollows of different stacking aren't told apart. Wavenumbers are with the slab held still, so by the reduced mass the stretch of a bond to one of its atoms is too low, by up to about half where that atom is much the lighter. The layer is held still too, so the stretch of a heavy atom's bond to one of its light atoms can be several times too low. The layer's copies are spectators, and whatever the equation names is added to them. Every structure has that same count, which stay whole on the slab but are arranged anew, and its energy is taken against the layer alone, as its own search arranged it, which needn't be the lowest way. What is added can squeeze the spectators into the rest of a small cell, which can cost more than on a wide face at this coverage. Only a metal atom that is added, bare or in a complex, may bond to spectators, and not if one of its ligands is their like. Any other bond to one counts as another species, and so as another step. Whether such a layer would form, or last at a process's temperature, isn't tested here.", "the_layer_alone_in_rev-vdW-DF2": {"copies_by_their_bonds": {"F to 1 Si": 13, "F to 1 Mo and 1 Si": 3, "F to 2 Si": 2}, "it_rebuilds_the_face": "It moves atoms of the slab by up to about 1.5 Å."}, "known_errors": ["Against 9 binding energies of H, O and small molecules on Ru, Rh and Ir, derived from measurements, the mean absolute error was 0.33 eV (29% of the mean size) in rev-vdW-DF2, 0.49 (43%) in r²SCAN+rVV10, 0.33 (29%) in optB88-vdW and 0.29 (25%) in RPBE. In rev-vdW-DF2, all of them were too strong. RPBE's error is mostly that of NH₃ and two alkanes, which it binds too weakly or not at all. In rev-vdW-DF2, 7 differences between them of over 0.2 eV (0.61 on average) were 25% off, and 100% had the right sign. So rev-vdW-DF2 missed our pass mark (0.2 eV and 25%, with differences under 50% off and 85% right in sign). Trends between faces are barely tested. No measured case had a halogen, a precursor or a large ligand, or was on Mo or a compound.", "That check is of clean faces. Among spectators only two values were checked, water's binding among O on Ru and CO's barrier to burning among O on Rh (with 0.44 of a layer, against the measured 0.5), and the mean absolute error was 0.18 eV (20% of the mean size) in rev-vdW-DF2, 0.33 (37%) in r²SCAN+rVV10, 0.18 (21%) in optB88-vdW and 0.27 (30%) in RPBE. These are too few for a pass.", "A lower arrangement may exist. A fragment that is no step's reactant has seldom had such a start.", "Of 161 random states and tops on covered faces, a search twice as long from another seed found one lower by over 0.1 eV for 29 (18%), by 1.12 eV at most, and only a higher one for 25. It found one for 1 of the 2 that had none.", "In 14 random cases with no spin in the narrower cells, VASP's r²SCAN+rVV10 gave the saddles' heights over their two ends within 0.008 eV of this program's on average (1.0% of their mean size), and 0.04 eV at worst."], "search": "The learned potential PET-MAD relaxed 56 starts, and then 48 changes to the lowest. The starts brought the free molecule down onto the layer or into a hole in it, or took its poses from the clean face, so a lower form may lie behind a barrier. Some were set aside, as one of the slab's atoms left its site (14 starts). Another learned potential relaxed the lowest again. DFT relaxed 5 of the proposed structures.", "reaction": "SiH4(g) → SiH4*", "its_energy_eV": {"covered": {"rev-vdW-DF2": -0.31, "r²SCAN+rVV10": -0.46, "optB88-vdW": -0.4, "RPBE": 0.29, "range": "0.75 eV, 205% of their mean size (0.15 eV without RPBE)", "signs": "differ, but only by RPBE's"}, "clean": {"rev-vdW-DF2": -0.23, "r²SCAN+rVV10": -0.22, "optB88-vdW": -0.28, "RPBE": 0.1}}, "rise_from_the_clean_face_eV": {"rev-vdW-DF2": -0.08, "r²SCAN+rVV10": -0.24, "optB88-vdW": -0.12, "RPBE": 0.19, "range": "0.43 eV, 273% of their mean size (0.16 eV without RPBE)", "signs": "differ, but only by RPBE's"}, "in_rev-vdW-DF2": {"bonded": "no bond to the slab", "bonded_on_the_clean_face": "no bond to the slab", "bonds_to_the_slab_Å": "none, and the nearest contact is 2.65 Å", "own_bonds_Å": {"Si1–H2": 1.49, "Si1–H3": 1.49, "Si1–H4": 1.5, "Si1–H5": 1.49}, "bader_charge_e": 0.06, "bader_charges_e": {"Si1": 2.62, "H2": -0.64, "H3": -0.64, "H4": -0.65, "H5": -0.64}, "work_function_eV": {"the_layer_alone": 6.87, "with_it": 6.43}, "wavenumbers_cm-1": "51 59 70 142 232 280 868 886 896 940 949 2060 2179 2195 2205", "to_the_nearest_spectators_Å": ["Si1–F(l) 3.16", "Si1–F(l) 3.18", "H3–F(l) 3.30"], "structure_Å": "Si1 0.00 0.00 2.66; H2 0.66 -1.31 2.89; H3 -1.41 -0.02 3.13; H4 -0.03 0.23 1.17; H5 0.76 1.11 3.29; F(l) -0.98 2.72 1.38; F(l) 2.71 0.36 1.03; F(l) -4.24 -0.36 1.47"}, "notes_on_the_results": {"doubts": ["SiH4*, with the layer, moves an atom of the slab by about 1.42 Å, so it doesn't simply lie on the face as that was cut."]}, "run_times": ["a search for a fragment's layers with the learned potential PET-MAD (113 atoms): 2,383 s on 16 vCPUs (AMD EPYC).", "anneals by molecular dynamics, and relaxations with a learned potential, and not DFT (102 atoms): 85 s on one shared H100.", "relaxations with a learned potential, and not DFT, 2 runs (102 to 107 atoms): 3 s each on one shared H100.", "rev-vdW-DF2 relaxation of a slab in our DFT code, 10 runs (102 to 107 atoms): 73 to 256 s each on 16 vCPUs (AMD EPYC, Intel Xeon).", "rev-vdW-DF2 single point on a slab in our DFT code, with a search for lower electronic states, 4 runs (102 to 107 atoms): 32 to 738 s each on 16 vCPUs (AMD EPYC, Intel Xeon).", "a search for a fragment's poses with the learned potential PET-MAD (89 atoms): 135 s on 16 vCPUs (AMD EPYC).", "a search for a fragment's poses among spectators with the learned potential PET-MAD (107 atoms): 633 s on 16 vCPUs (Intel Xeon).", "r²SCAN+rVV10 single point on a slab in our DFT code, with a search for lower electronic states, 2 runs (102 to 107 atoms): 137 to 308 s each on 16 vCPUs (AMD EPYC, Intel Xeon).", "optB88-vdW single point on a slab in our DFT code, with a search for lower electronic states, 2 runs (102 to 107 atoms): 64 to 87 s each on 16 vCPUs (Intel Xeon).", "RPBE single point on a slab in our DFT code, with a search for lower electronic states, 2 runs (102 to 107 atoms): 32 to 82 s each on 16 vCPUs (AMD EPYC).", "rev-vdW-DF2 force constants of an adsorbate by finite differences in our DFT code (107 atoms): 398 s on 16 vCPUs (AMD EPYC)."]}